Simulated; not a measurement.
{"formula": "Sc2Si2O7", "space_group": "C2/m", "property": "point defect", "of": {"defect": "Sc on Si's site"}, "method": {"name": "r²SCAN supercell at one k-point, searched from several starting structures in PBEsol, relaxed in VASP, given its energies by single points in our DFT code, corrected for its size, and set against HSE06's band edges", "program": "VASP 6.6.1 for the supercells' structures, with our DFT code for their energies, our DFT code for the band edges and the permittivity, and pydefect 0.10.1 for the correction", "known_error": "This sort of defect wasn't checked systematically, but donors' levels deeper than 0.1 eV were 0.4 eV from measured ones on average, and anion vacancies' 0.6 eV; formation energies were 0.5 eV off for Schottky and Frenkel pairs, nearly all in halides, and a like calculation of neutral oxygen vacancies was 0.8 eV off. All those tests but the oxygen vacancies' had VASP's energies for the supercells, and not our DFT code's. The cells weren't relaxed again in our DFT code, which would usually change the energies only slightly. A capture's relaxation and emission peak are more sensitive to that."}, "notes": ["Charges from +1 to −1 were calculated, in a supercell of 88 atoms whose images lie 10.2 Å apart. There, at one mean-value k-point, away from Γ, VASP relaxed eight defect structures with PBEsol, and then, with r²SCAN, the best at each charge that the defect held. A relaxation stops, often at its first step in the second functional, once it is predicted to gain under 4 meV more in the first or 8 meV in the second, and that gain is counted. One that runs out of steps may have up to 50 meV left. The size correction (after Kumagai and Oba) uses a static permittivity of 8.6 to 11.3 by axis.", "Where Sc has a partly filled d or f shell, its levels are less sure, since r²SCAN misplaces such a shell.", "The remaining notes are on the crystal's structure and ground state.", "The gap in r²SCAN is typically 20 to 30% too narrow, by our tests."], "caution": "Some of these results are doubtful; see the notes after them.", "values": {"host_band_gap_eV": 6.39, "stable_charges": [1, 0, -1], "transition_levels": [{"charges": "+1/0", "above_valence_band_eV": null, "below_conduction_band_eV": null}, {"charges": "0/-1", "above_valence_band_eV": 1.25, "below_conduction_band_eV": 5.14}], "formation_energy_with_fermi_level_at_valence_band_top_eV": {"+1": null, "0": 3.43, "-1": 4.68}, "formation_energy_with_fermi_level_in_mid_gap_eV": 1.48, "growth_for_these_energies": {"favours_the_defect": "most", "chemical_potentials_from_elements_at_0_K_eV": {"Sc": -7.99, "Si": -7.08}, "in_equilibrium_with": ["O₂ gas at 1000 K and 1 bar", "solid Sc₂O₃ from the Materials Project"]}, "opposite_growth": {"chemical_potentials_from_elements_at_0_K_eV": {"Sc": -3.06, "Si": 0.0}, "in_equilibrium_with": ["elemental Si", "solid SiO₂ from the Materials Project"], "adds_to_formation_energy_eV": 2.15}, "unpaired_electrons": {"+1": null, "0": 1, "-1": 0}, "capture_of_a_carrier": {"charge_before": 0, "captures": "electron", "zero_phonon_line_eV": 5.14, "relaxation_energy_eV": 0.97, "mean_phonon_energy_meV": 71, "huang_rhys_factor": 13.7, "classical_barrier_to_nonradiative_capture_eV": 4.49, "emission_peak_if_radiative_eV": 4.17, "emission_width_at_300_K_eV": 0.66}}, "structure": {"cell": {"a": 6.514, "b": 8.5, "c": 4.688, "beta": 102.81}, "sites": [["Sc", "4g", 0, 0.3097, 0], ["Si", "4i", 0.2239, 0, 0.408], ["O", "2c", 0, 0, 0.5], ["O", "4i", 0.3939, 0, 0.7204], ["O", "8j", 0.2359, 0.1575, 0.2131]], "relaxed_in": "r²SCAN", "starting_structure": "a measured one from the Crystallography Open Database"}, "ground_state": {"method": "r²SCAN", "program": "our DFT code", "energy_above_hull_meV_per_atom": 0, "magnetic_order": "none"}, "notes_on_the_results": {"notes": ["Aligned by the mean electrostatic potential, HSE06's valence-band top lies 0.80 eV below r²SCAN's, and its conduction-band bottom 0.61 eV above r²SCAN's, whose gap is 4.98 eV with the supercell's settings. Unless it is said below, a deep level stays put while those edges move, so its depth changes by that edge's shift.", "The formation energies and levels are from single points in our DFT code with r²SCAN, at the same k-point, on the structures that VASP relaxed: the perfect cell's and the defect's at charges of +1, 0 and −1. The elements' energies are our DFT code's too, as the chemical potentials are. The structures, the spins, the orbitals that decide which states count and the relaxation that follows a capture are VASP's. So are r²SCAN's own gap and band edges above, and the energy by which the perfect crystal traps a carrier, which therefore compares only roughly with the energies here.", "At a charge of −1, it has 5 O at 1.93 to 2.32 Å, where Si had 4 O at 1.63 Å. At a charge of 0, with one unpaired electron and 52% of the atoms' spin on one O, it has 5 O at 1.92 to 2.26 Å, where Si had 4 O at 1.63 Å. At a charge of +1, it has 5 O at 1.88 to 2.09 Å, where Si had 4 O at 1.63 Å, and lies 0.5 Å off the site, and one O atom has moved 0.9 Å off its site.", "At a charge of 0 the defect can capture an electron from the conduction-band bottom, which frees 5.14 eV. The atoms then move, by 1.6 amu^½ Å in mass-weighted distance, and give 0.97 eV to phonons, so the emission peaks at 4.17 eV. Of that relaxation, 0.37 eV is the correction for the cell's size, mostly for the ions' polarisation beyond it. The motion and its forces are only those within the cell. By the forces that set off that motion, the phonons' mean energy is 71 meV, and so the Huang–Rhys factor is 14. That makes the band 0.62 eV wide at half its height in the cold, and 0.66 eV at 300 K. The two states' parabolas cross 4.5 eV up, which is the classical barrier to capture without light. Any error in HSE06's gap passes into these energies. Stiff modes rule the phonons' mean energy, so the Huang–Rhys factor is a lower bound. The electron is taken from its band's edge, though by this method it first traps itself in this crystal, by 0.48 eV, which would lower the zero-phonon line by as much. In our tests in GaN, this method's emission peaks were 0.15 to 0.9 eV too low.", "O₂ is taken as no richer than at 1000 K and 1 bar, and all else is at 0 K. With the Fermi level less than 1.71 eV below the conduction-band bottom its energy is below zero, so it would form until it had pushed the Fermi level back.", "The level (+1/0) lies inside r²SCAN's own valence band, and would leave the gap if it moved with that edge to HSE06's. By this method, the last hole at a charge of +1 is bound hardly more deeply, if at all, than one that traps itself in the perfect crystal, which gains 0.85 eV with its self-interaction avoided. So it may belong or pass to the host, and that charge may not be stable. This Sc has no valence electron left to give once the defect's charge is −1, so at +1 the further holes are on the host's atoms, some of which may have formed a new bond. Only the nearest neighbours are listed, so longer bonds may be left out. HSE06 often makes so wide a gap too narrow, by a few tenths of an eV or, in the widest, by over 2 eV, so levels may lie further from one edge or both than is given, and one just inside the true gap may be missed. The edges' error also passes into the formation energies of charged states, and of those with a shallow or localised carrier.", "With two or more holes, this defect may have a lower structure than the search found, since two O atoms can then bond, and not every pair was tried. So the values that this is likeliest to change aren't given, and the others are for the structures that were found."]}, "run_times": {"this_property": ["Our DFT code, r²SCAN single point, 5 runs: from 6 s (11 atoms, 80 k-points) to 73 s (88 atoms, 1 k-point, spin-polarised) on 4 vCPUs, summing to 3.3 min.", "Our DFT code, HSE06 single point with band energies (11 atoms, 48 k-points, bands at 2 k-points): 16 s on 16 vCPUs (AMD EPYC).", "Our DFT code, r²SCAN single point with band energies (11 atoms, 144 k-points, bands at 4 k-points): 8 s on 4 vCPUs (AMD EPYC).", "Our DFT code, r²SCAN DFPT Γ-point phonons, permittivity and Born charges with their ground state (11 atoms, 80 k-points, further k-points of its own for the field's response): 67 s on 16 vCPUs (Intel Xeon).", "pydefect, finite-size charge corrections, 9 runs: 2 to 3 s each on 4 vCPUs (AMD EPYC), summing to 20 s.", "Its runs, timed or not, include those on the perfect crystal, and any on an element, but not those behind its hull of competing phases."]}}